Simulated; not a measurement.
{"formula": "NaAc2PaSe6", "space_group": "R3", "property": "electric field gradients and quadrupole couplings", "method": {"name": "r²SCAN+rVV10", "program": "dft", "known_error": "In our tests on 74 crystals, 83 quadrupole couplings of various elements lay typically 10% from the measured ones, and within 25% four times in five, though small ones can be far off."}, "notes": ["The gradients are for atoms at rest. Vzz is the tensor's principal value of largest size. A coupling is the size of eQVzz/h, for the isotope's tabulated quadrupole moment Q (Stone, IAEA, INDC(NDS)-0833, 2021). A site's number counts its element's sites in the structure's order. The gradients are calculated with harder PAW data than usual, which can change the gradients at elements other than Pa by about a tenth.", "Spin–orbit coupling is left out, which can move the gradients at and beside Pa. In our tests it moved some heavy elements' by next to nothing, and Bi's in Bi₂Se₃ by over half.", "The remaining notes are on the crystal's structure and ground state.", "Few compounds of Pa have been made, so a missing competing phase is likelier than usual.", "The gap in r²SCAN+rVV10 is typically 20 to 30% too narrow, by our tests.", "With spin–orbit coupling a gap in r²SCAN+rVV10 is usually too narrow, so it needn't be nearer the real one than the gap without."], "caution": "Some of these results are doubtful; see the notes after them.", "structure": {"cell": {"a": 7.578, "c": 19.016}, "sites": [["Na", "3a", 0, 0, 0], ["Ac", "3a", 0, 0, 0.2132], ["Ac", "3a", 0, 0, 0.7228], ["Pa", "3a", 0, 0, 0.5092], ["Se", "9b", 0.0304, 0.7303, 0.5997], ["Se", "9b", 0.0585, 0.3305, 0.0994]], "relaxed_in": "r²SCAN+rVV10", "starting_structure": "a calculated one from the Alexandria database"}, "values": {"sites": {"Na": {"Vzz_1e21_V_per_m2": 0.24, "asymmetry": 0.0, "isotope": "23Na", "quadrupole_coupling_size_MHz": 0.6, "highest_NQR_line_MHz": 0.3}, "Ac1": {"Vzz_1e21_V_per_m2": 14.6, "asymmetry": 0.0}, "Ac2": {"Vzz_1e21_V_per_m2": 14.9, "asymmetry": 0.0}, "Pa": {"Vzz_1e21_V_per_m2": 1.48, "asymmetry": 0.0, "Vzz_axis": "along c"}, "Se1": {"Vzz_1e21_V_per_m2": 4.19, "asymmetry": 0.23}, "Se2": {"Vzz_1e21_V_per_m2": -2.49, "asymmetry": 0.89}}}, "ground_state": {"method": "r²SCAN+rVV10", "program": "dft", "energy_above_hull_meV_per_atom": 85, "magnetic_order": "none"}, "notes_on_the_results": {"notes": ["Where the asymmetry is near 1, Vzz's sign and axis say little."]}, "run_times": {"this_property": ["r²SCAN+rVV10 single point with electric field gradients (10 atoms, 5×5×5 k-mesh, 800 eV cutoff): 66 s on 16 vCPUs (Intel Xeon)."]}}